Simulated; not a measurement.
{"formula": "CaYAg4", "space_group": "Cmmm", "property": "plasma frequency and Fermi velocity", "method": {"name": "r²SCAN", "program": "The DFT code and BoltzTraP2 26.3.1", "known_error": "In our tests on 28 metals, its plasma frequencies missed the measured ones by 13% in the median and were mostly too high, most of all in the magnets Fe and FeSn, at 1.7 and 2.6 times the measured."}, "notes": ["BoltzTraP2 interpolated the bands from 682 irreducible k-points. The sums over the Fermi surface are at 300 K, without spin–orbit coupling. The plasma frequency is Drude's, unscreened. All electrons are taken to have one mean free path λ, which isn't calculated. Correlations that make electrons heavier are left out."], "values": {"plasma_frequency_eV": 4.65, "rms_fermi_velocity_1e5_m_per_s": 6.14, "resistivity_times_mean_free_path_1e-16_ohm_m2": 15.1, "lowest_plasma_frequency_eV": 4.53, "highest_plasma_frequency_eV": 4.8, "resistivity_times_mean_free_path_along_best_axis_1e-16_ohm_m2": 14.6, "resistivity_times_mean_free_path_along_worst_axis_1e-16_ohm_m2": 15.4}, "structure": {"cell": {"a": 5.247, "b": 9.339, "c": 5.249}, "sites": [["Ca", "2a", 0, 0, 0], ["Y", "2c", 0.5, 0, 0.5], ["Ag", "4i", 0, 0.327, 0], ["Ag", "4j", 0, 0.1737, 0.5]], "relaxed_in": "r²SCAN", "starting_structure": "a calculated one from the Alexandria database"}, "ground_state": {"method": "r²SCAN", "program": "dft", "energy_above_hull_meV_per_atom": 41, "magnetic_order": "none"}, "notes_on_the_results": {"notes": ["The plasma frequency is 4.80 eV along b, 4.60 along a and 4.53 along c, with a root mean square of 4.65. On their own k-mesh, these sums have 0.47 states per eV and atom at the Fermi level.", "The resistivity times λ is 14.6 × 10⁻¹⁶ Ω m² along b, 15.2 along a and 15.4 along c, with a harmonic mean of 15.1."]}, "run_times": {"this_property": ["r²SCAN single point with band energies (6 atoms, 360 k-points, bands at 100 k-points): 20 s on 4 vCPUs (AMD EPYC).", "r²SCAN single point with band energies, 4 runs (6 atoms, 360 k-points): from 7 s (bands at 268 k-points) to 13 s (bands at 320 k-points) on 16 vCPUs (AMD EPYC), summing to 42 s.", "BoltzTraP2, band interpolation and Boltzmann transport, 3 runs (6 atoms, 4 bands): from 6 s (682 irreducible k-points) to 9 s (268 irreducible k-points) on 4 vCPUs (AMD EPYC), summing to 23 s.", "Together these used 14 vCPU-minutes."]}}